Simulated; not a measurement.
{"formula": "Zr5Pt", "space_group": "Cmmm", "property": "Bader charges", "method": {"name": "r²SCAN, with Bader's analysis of the density", "program": "our DFT code", "known_error": "In our tests on over 100 crystals, our DFT code's and VASP's mean charges of an element differed by 0.01 e in the median, and by about 0.3 e at most, in perchlorates, where our DFT code's match a calculation with all the electrons."}, "notes": ["Sites are numbered by element in the order of the structure's list, and are given only where an element's atoms differ by 0.05 e or more.", "A Bader charge is not an oxidation state: in a salt it's usually smaller, and in an alloy it also counts how the atoms share the space.", "Our own script averages the atoms' charges, and gives any maximum of the density on a bond between two like atoms of a non-metal or metalloid to those atoms.", "Electrons between the atoms, as in an electride, count as an atom's unless the density has a maximum there.", "The values leave out spin–orbit coupling."], "caution": "The crystal's structure or ground state is in some doubt; see the notes after the results.", "structure": {"cell": {"a": 4.751, "b": 14.827, "c": 3.628}, "sites": [["Zr", "2a", 0, 0, 0], ["Zr", "4i", 0, 0.3512, 0], ["Zr", "4j", 0, 0.1774, 0.5], ["Pt", "2c", 0.5, 0, 0.5]], "relaxed_in": "r²SCAN", "starting_structure": "a calculated one from the Alexandria database"}, "values": {"mean_charges_e": {"Zr": 0.47, "Pt": -2.35}, "charges_of_unlike_sites_e": {"Zr1": 0.92, "Zr2": 0.57, "Zr3": 0.14}, "mean_basin_volumes_Å3": {"Zr": 19.8, "Pt": 28.8}}, "ground_state": {"method": "r²SCAN", "program": "our DFT code", "energy_above_hull_meV_per_atom": 86, "magnetic_order": "none"}, "notes_on_the_results": {"notes": ["The remaining notes are on the crystal's structure and ground state.", "Another structure of this formula, one from Alexandria in space group P4/mmm, lies 13 meV per atom below the crystal."]}, "run_times": {"this_property": ["Our DFT code, r²SCAN single point with Bader charges (6 atoms, 672 k-points): 24 s on 4 vCPUs (Intel Xeon)."]}}